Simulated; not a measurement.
{"formula": "La2Ni4Ga3Al", "space_group": "P-4m2", "property": "electric field gradients and quadrupole couplings", "method": {"name": "r²SCAN", "program": "our DFT code", "known_error": "In our tests on 74 crystals, 83 quadrupole couplings of various elements lay typically 10% from the measured ones, and within 25% four times in five, though small ones can be far off."}, "notes": ["The gradients are for atoms at rest. Vzz is the tensor's principal value of largest size. A coupling is the size of eQVzz/h, for the isotope's tabulated quadrupole moment Q (Stone, IAEA, INDC(NDS)-0833, 2021). A site's number counts its element's sites in the structure's order."], "caution": "Some of these results are doubtful; see the notes after them.", "values": {"sites": {"La": {"Vzz_1e21_V_per_m2": 2.31, "asymmetry": 0.18, "isotope": "139La", "quadrupole_coupling_size_MHz": 11.5, "highest_NQR_line_MHz": 2.46}, "Ni1": {"Vzz_1e21_V_per_m2": 2.87, "asymmetry": 0.0, "isotope": "61Ni", "quadrupole_coupling_size_MHz": 11.2, "highest_NQR_line_MHz": 5.61}, "Ni2": {"Vzz_1e21_V_per_m2": 2.78, "asymmetry": 0.0, "isotope": "61Ni", "quadrupole_coupling_size_MHz": 10.9, "highest_NQR_line_MHz": 5.44}, "Ni3": {"Vzz_1e21_V_per_m2": 0.86, "asymmetry": 0.96, "isotope": "61Ni", "quadrupole_coupling_size_MHz": 3.38, "highest_NQR_line_MHz": 1.93}, "Ga1": {"Vzz_1e21_V_per_m2": -0.55, "asymmetry": 0.0, "isotope": "69Ga", "quadrupole_coupling_size_MHz": 2.27, "highest_NQR_line_MHz": 1.13}, "Ga2": {"Vzz_1e21_V_per_m2": -1.37, "asymmetry": 0.16, "isotope": "69Ga", "quadrupole_coupling_size_MHz": 5.66, "highest_NQR_line_MHz": 2.84}, "Al": {"Vzz_1e21_V_per_m2": -0.67, "asymmetry": 0.0, "Vzz_axis": "along c", "isotope": "27Al", "quadrupole_coupling_size_MHz": 2.37, "highest_NQR_line_MHz": 0.71}}}, "structure": {"cell": {"a": 4.228, "c": 9.721}, "sites": [["La", "2g", 0, 0.5, 0.2427], ["Ni", "1a", 0, 0, 0], ["Ni", "1b", 0.5, 0.5, 0], ["Ni", "2g", 0, 0.5, 0.6306], ["Ga", "1c", 0.5, 0.5, 0.5], ["Ga", "2g", 0, 0.5, 0.8826], ["Al", "1d", 0, 0, 0.5]], "relaxed_in": "r²SCAN", "starting_structure": "a calculated one from the Alexandria database"}, "ground_state": {"method": "r²SCAN", "program": "our DFT code", "energy_above_hull_meV_per_atom": 50, "magnetic_order": "none", "kind_of_order_is_decided_in_this_method": false}, "notes_on_the_results": {"notes": ["By Löwdin's projections, Al's p orbital along the axis of Vzz holds 0.78 electrons, and the two across it 0.72 each on average. These counts move charge from anions to cations, so they compare only between sites with like neighbours, and to about 0.03 electron. In our tests an imbalance of under 0.2 electron followed the gradient poorly.", "The gradient at Ni1, Ni2 and Ni3 is less sure than the known error says. In our repeats of gradients over 0.3 × 10²¹ V/m² that passed our other checks, our DFT code's and VASP's sizes differed by over a quarter at 17 of 48 sites of Ni and 12 of 44 of Ir, against 4% of all others.", "At La, Ni1, Ni2, Ni3, Ga1 and Ga2, a coarser mesh of k-points may change the gradient by up to a quarter, or by 0.04 × 10²¹ V/m² where it is small.", "Where the asymmetry is near 1, Vzz's sign and axis say little.", "The remaining notes are on the crystal's structure and ground state.", "The magnetic order is undecided, since the lowest states are too close to rank with confidence."]}, "run_times": {"this_property": ["Our DFT code, r²SCAN single point with electric field gradients, 2 runs (10 atoms): 28 s (1,152 k-points) and 45 s (2,352 k-points) on 16 vCPUs (AMD EPYC).", "Our DFT code, r²SCAN single point (10 atoms, 576 k-points): 60 s on 4 vCPUs (AMD EPYC).", "Together these used 23 vCPU-minutes."]}}